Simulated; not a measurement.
{"formula": "MgW2O6", "space_group": "Pmn2_1", "property": "electric field gradients and quadrupole couplings", "method": {"name": "r²SCAN+U (U = 3 eV on W)", "program": "dft", "known_error": "In our tests on 74 crystals, none a known magnet or with a U, 83 quadrupole couplings lay typically 10% from the measured ones, but small ones can be far off, and in four salts with nearly degenerate d orbitals Fe's Mössbauer splittings were mostly 1.6 to 3 times too large."}, "notes": ["The gradients are for atoms at rest. Vzz is the tensor's principal value of largest size. A coupling is the size of eQVzz/h, for the isotope's tabulated quadrupole moment Q (Stone, IAEA, INDC(NDS)-0833, 2021). A site's number counts its element's sites in the structure's order.", "Spin–orbit coupling is left out, which can move the gradients at and beside W. In our tests it moved some heavy elements' by next to nothing, and Bi's in Bi₂Se₃ by over half.", "We haven't compared a gradient at W with measurement, so the known error doesn't cover it.", "The gradients are those of the magnetic state, whose order, uneven filling of the orbitals or slight distortion can give a site a gradient or an asymmetry that the structure's symmetry forbids. Where it makes a site's atoms differ, the largest is given. An NQR line leaves out the hyperfine field of that order, which would split it.", "The remaining notes are on the crystal's structure and ground state.", "The gap in r²SCAN+U may be too narrow, but a U on Mo or W can also open a gap in a crystal that is really a metal.", "The magnetic orders were compared without spin–orbit coupling, which is strong on W, and can change which is lowest.", "r²SCAN+U can choose the wrong magnetic order, or give one to a crystal that really has none.", "A U can give moments to a compound with one d electron that really has none, as it does the metal SrVO₃, and VO₂, whose ions really pair."], "caution": "Some of these results are doubtful; see the notes after them.", "structure": {"cell": {"a": 7.517, "b": 5.439, "c": 5.093}, "sites": [["Mg", "2a", 0, 0.1779, 0], ["W", "4b", 0.2463, 0.7412, 0.0185], ["O", "2a", 0, 0.2707, 0.387], ["O", "2a", 0, 0.7946, 0.1304], ["O", "4b", 0.1824, 0.4463, 0.8584], ["O", "4b", 0.1914, 0.9839, 0.7499]], "relaxed_in": "r²SCAN+U (U = 3 eV on W)", "starting_structure": "a calculated one from the Alexandria database"}, "values": {"sites": {"Mg": {"Vzz_1e21_V_per_m2": 1.31, "asymmetry": 0.49, "Vzz_axis": "along a", "isotope": "25Mg", "quadrupole_coupling_size_MHz": 6.29, "highest_NQR_line_MHz": 1.81}, "W": {"Vzz_1e21_V_per_m2": -14.9, "asymmetry": 0.68}, "O1": {"Vzz_1e21_V_per_m2": 4.66, "asymmetry": 0.65, "isotope": "17O", "quadrupole_coupling_size_MHz": 2.89, "highest_NQR_line_MHz": 0.81}, "O2": {"Vzz_1e21_V_per_m2": 5.37, "asymmetry": 0.94, "isotope": "17O", "quadrupole_coupling_size_MHz": 3.32, "highest_NQR_line_MHz": 0.887}, "O3": {"Vzz_1e21_V_per_m2": 3.73, "asymmetry": 0.3, "isotope": "17O", "quadrupole_coupling_size_MHz": 2.31, "highest_NQR_line_MHz": 0.682}, "O4": {"Vzz_1e21_V_per_m2": 4.8, "asymmetry": 0.34, "isotope": "17O", "quadrupole_coupling_size_MHz": 2.97, "highest_NQR_line_MHz": 0.872}}}, "ground_state": {"method": "r²SCAN+U", "program": "dft", "energy_above_hull_meV_per_atom": 133, "magnetic_order": "antiferromagnetic"}, "notes_on_the_results": {"notes": ["Where the asymmetry is near 1, Vzz's sign and axis say little.", "The remaining notes are on the crystal's structure and ground state.", "One compound that might be among its lowest competing phases, W₈O₂₁ (from the Materials Project, space group Pbam, with 116 atoms in its primitive cell), went uncalculated, so the energy above the hull may be too low.", "Against the structure on which the magnetic orders were first compared, the lowest one's relaxation strains the crystal by up to 1.4% and shifts atoms by up to 0.07 Å.", "The electrons with a U may settle in several states, and this is the lowest that a search found in this cell."]}, "run_times": {"this_property": ["r²SCAN+U single point with electric field gradients (18 atoms, 200 k-points, spin-polarised): 52 s on 16 vCPUs (AMD EPYC)."]}}